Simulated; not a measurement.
{"material": "amorphous SiO₂/largely crystalline HfO₂ with an oxide layer of 50% Dy and 50% Sm", "family": "dipole layers between amorphous silica and largely crystalline hafnia", "design": {"dopant": "Dy", "codopant": "Sm", "share": 50}, "added_cations_1e14_per_cm2": {"Dy": 3.63, "Sm": 3.63}, "method": "Learned potentials made this structure. NEP89 quenched the two films, and PET-MAD relaxed them, and then, with every mass set to 25 u, melted the middle of the stack at 5000 K, held it at 3200 K for 4.5 ps, cooled it to 1400 K in 9 ps and then to 100 K, and relaxed it. r²SCAN in our DFT code at 500 eV (PAW, Γ point, dipole correction) then relaxed it for up to 12 steps, towards 0.12 eV/Å. Atoms tagged 0 stayed where the potentials put them, and those tagged 2 moved as one body. The undoped stacks' and crystalline oxides' values were calculated beforehand in our DFT code, with the same PAW files. A threshold shift is the vacuum step of a blank, which is the same stack with a layer of HfO₂, less this stack's. The learned potential is poor for open 4f shells, so it melted Y in place of Dy, and only the DFT relaxation tells the two apart. There Dy is trivalent, with its 4f electrons held in the core, so their levels are left out of the gap. The learned potential is poor for open 4f shells, so it melted Y in place of Sm, and only the DFT relaxation tells the two apart. There Sm is trivalent, with its 4f electrons held in the core, so their levels are left out of the gap.", "check_against_measurements": "This method missed its check: for six elements, differences between mean shifts were 0.32 V off, where 0.25 was allowed and predicting no change gives 0.44. That supports a large change's direction, and not its size. The other quantities are unchecked. Measured with Dy alone, in other stacks: about −0.25 V from a 1 nm cap, of which an unknown share reached the interface (Van Elshocht et al., Journal of Vacuum Science and Technology B 27, 209, 2009). No measured shift was compared for Sm.", "limits": "There is no silicon channel, gate metal or fixed charge, and the layer was put at the interface by hand. The potentials have no explicit long-range electrostatics. PET-MAD's energies favour large dipoles more than r²SCAN's do, so it probably exaggerates differences between layers. The slab's free faces can set its gap. The melt's height is fixed by an assumed volume for each oxide, which the added thickness mostly repeats.", "note": "This is one small glass. Its step scatters from glass to glass by 0.6 to 1.2 V, depending on the layer, so only the mean of many is a prediction. A state's shares are as our DFT code divides it among the atoms, and another division would give other shares.", "caution": "Some of these results are doubtful; see the notes after them.", "zero_of_the_shifts": "The blank only adds HfO₂ to HfO₂, which should shift nothing, yet its vacuum step lies 0.26 ± 0.05 V from that of the stack with no layer, for an unknown cause. So the zero of these shifts is unsure by about that much, and those from the blank were mostly more negative than the measured ones.", "threshold_shift_of_all_cells_V": {"mean": -0.524, "standard_error": 0.077, "cells": 128, "mean_from_the_stack_with_no_layer": -0.259}, "r2SCAN": {"vacuum_step_hafnia_less_silica_eV": 0.157, "slab_gap_eV": 3.899, "highest_filled_state_shares": {"O": 0.96, "Si": 0.0, "Hf": 0.04, "Dy": 0.0, "Sm": 0.0}, "lowest_empty_state_shares": {"O": 0.51, "Si": 0.08, "Hf": 0.24, "Dy": 0.12, "Sm": 0.04}, "threshold_shift_V": -1.108, "largest_force_left_eV_per_angstrom": 0.072, "dopants": {"Dy": {"effective_coordination_number": 5.61, "oxygen_bond_angstrom": 2.281, "share_of_its_oxygens_on_Si": 0.45, "share_of_its_oxygens_on_Hf": 0.7}, "Sm": {"effective_coordination_number": 5.13, "oxygen_bond_angstrom": 2.344, "share_of_its_oxygens_on_Si": 0.1, "share_of_its_oxygens_on_Hf": 0.95}}, "Si_O_Si_bridges": 43, "oxygens_on_one_Si": 10, "O_O_bonds": 0}, "structure_from_the_learned_potentials": {"cell_angstrom": [10.5, 10.5, 29.0], "elements": "O O O O Si O O Si O O O Si O O Si O O Si O O O O O O O O O O Si O Si O Si O O Si O Si O O O O Si O Si O O Si O O Si Si Si O O Si O O O O O Si Si O Si Si O Si Si Si O O O O O O O O O O Hf Hf Hf Hf Hf O Hf O O Hf Hf O O O O O O O O Hf O O O Hf Hf O Hf O O Hf Hf O Hf O O Hf O O O O O O Hf O O Hf Hf Hf O O Hf Hf Hf O Hf O O O O O O O O O O O Dy O Dy Sm O O O Sm Sm Dy O O O O O Sm Dy O", "tags": "01000010101100001000110010110110011101110110101010101000111111100011011021212121222121112212122222112212122111122221211112211211211122221111122111111111111111111111", "positions_angstrom": [[1.927, 1.31, 7.616], [8.05, 9.518, 12.138], [3.949, 4.829, 5.845], [0.362, 1.265, 5.495], [1.901, 1.433, 5.983], [4.692, 8.739, 5.361], [5.375, 0.245, 11.594], [2.369, 4.428, 5.975], [1.538, 2.275, 12.712], [0.579, 6.617, 7.419], [0.606, 8.819, 11.76], [6.951, 2.879, 14.858], [9.398, 4.539, 7.196], [5.057, 4.369, 8.046], [8.849, 8.543, 6.041], [2.846, 0.21, 5.469], [1.999, 7.861, 10.111], [0.757, 1.27, 8.732], [10.086, 7.746, 5.319], [2.122, 8.178, 5.84], [9.927, 0.887, 11.673], [10.05, 3.571, 11.786], [7.41, 8.107, 5.408], [7.438, 3.297, 8.421], [5.446, 2.628, 10.078], [5.612, 6.641, 6.654], [4.759, 8.541, 10.028], [3.185, 2.133, 14.793], [5.364, 5.053, 6.615], [0.62, 6.0, 11.651], [2.386, 3.201, 13.838], [6.166, 9.104, 7.479], [8.04, 3.655, 6.944], [1.06, 10.315, 9.473], [10.477, 4.831, 9.476], [8.713, 8.247, 9.204], [9.86, 1.13, 7.928], [0.384, 2.202, 11.573], [3.219, 4.403, 13.177], [6.095, 1.487, 14.897], [2.357, 2.89, 5.421], [8.848, 9.754, 9.71], [7.145, 6.254, 10.859], [6.804, 4.389, 6.134], [10.036, 4.95, 11.006], [1.598, 4.3, 7.43], [2.974, 10.028, 11.354], [5.981, 8.136, 6.171], [7.526, 1.215, 10.603], [1.528, 5.65, 5.22], [5.939, 1.098, 10.307], [9.491, 1.085, 6.341], [6.075, 3.818, 9.186], [8.904, 10.156, 5.889], [3.611, 9.394, 7.667], [0.962, 7.053, 5.902], [8.566, 5.541, 11.345], [9.926, 7.391, 9.843], [7.414, 7.436, 9.778], [0.879, 2.276, 9.997], [6.307, 5.08, 10.168], [8.584, 0.087, 11.098], [4.484, 9.388, 11.455], [8.875, 8.168, 7.615], [4.966, 9.235, 8.558], [0.256, 5.11, 7.934], [4.661, 8.473, 12.762], [0.634, 7.399, 10.875], [3.306, 9.262, 6.067], [1.724, 9.424, 10.595], [5.386, 0.27, 9.041], [8.444, 2.309, 6.121], [2.49, 6.522, 23.718], [1.378, 7.86, 18.905], [2.486, 1.272, 23.721], [3.973, 1.512, 17.339], [5.988, 8.962, 23.776], [9.487, 6.737, 18.232], [4.235, 1.312, 21.766], [0.088, 7.744, 16.096], [9.489, 5.151, 22.246], [4.239, 2.565, 23.35], [0.74, 7.814, 23.348], [7.791, 6.11, 19.546], [7.737, 7.815, 23.348], [9.456, 5.261, 15.553], [0.859, 6.056, 19.371], [9.475, 0.341, 20.02], [7.738, 1.315, 21.766], [0.739, 2.564, 23.349], [0.818, 1.277, 19.478], [2.489, 8.962, 23.78], [8.861, 7.404, 14.066], [0.74, 4.036, 21.96], [0.734, 1.313, 21.764], [2.489, 3.713, 23.778], [9.487, 6.519, 23.718], [7.736, 6.564, 21.764], [4.275, 4.485, 17.694], [0.898, 5.887, 15.542], [5.987, 6.521, 23.718], [9.489, 3.71, 23.772], [8.73, 10.059, 14.686], [2.491, 10.401, 22.251], [8.559, 7.046, 16.363], [5.988, 1.272, 23.721], [5.988, 5.151, 22.247], [5.554, 2.484, 19.66], [9.576, 5.306, 20.168], [7.586, 0.35, 16.033], [4.142, 0.914, 19.432], [7.738, 9.287, 21.96], [5.988, 10.401, 22.251], [9.489, 8.959, 23.772], [5.989, 3.713, 23.775], [7.428, 1.607, 19.722], [4.236, 6.562, 21.761], [7.291, 0.53, 18.03], [4.295, 9.7, 18.319], [0.75, 10.496, 18.023], [7.498, 8.05, 19.473], [4.238, 4.035, 21.961], [4.238, 7.813, 23.348], [8.109, 8.904, 17.052], [8.22, 3.218, 19.076], [7.739, 2.565, 23.349], [4.23, 0.566, 15.667], [5.441, 5.787, 16.584], [4.238, 9.285, 21.962], [2.561, 5.207, 20.083], [4.31, 4.138, 19.647], [6.264, 9.117, 18.338], [9.49, 10.4, 22.249], [0.742, 9.287, 21.962], [2.489, 5.15, 22.248], [7.738, 4.037, 21.959], [6.001, 5.218, 20.094], [7.383, 5.624, 17.519], [5.226, 7.417, 17.742], [5.973, 10.435, 20.092], [2.421, 0.156, 20.154], [9.489, 1.268, 23.721], [0.738, 6.562, 21.764], [3.669, 6.422, 15.686], [1.328, 5.34, 17.45], [6.564, 6.643, 12.311], [6.945, 8.608, 13.7], [2.943, 9.61, 15.641], [7.816, 5.374, 13.746], [3.029, 8.273, 17.339], [0.497, 2.734, 18.064], [6.193, 4.249, 15.306], [5.895, 9.741, 15.886], [9.896, 9.003, 18.597], [10.464, 8.795, 14.13], [3.56, 6.515, 13.554], [6.719, 6.839, 15.233], [8.107, 2.412, 15.994], [1.533, 7.001, 13.985], [2.861, 2.609, 19.355], [1.442, 3.933, 15.014], [9.228, 3.765, 17.351], [2.472, 3.188, 17.098], [7.678, 3.261, 13.493]]}, "structure_after_r2SCAN": {"cell_angstrom": [10.5, 10.5, 29.0], "elements": "O O O O Si O O Si O O O Si O O Si O O Si O O O O O O O O O O Si O Si O Si O O Si O Si O O O O Si O Si O O Si O O Si Si Si O O Si O O O O O Si Si O Si Si O Si Si Si O O O O O O O O O O Hf Hf Hf Hf Hf O Hf O O Hf Hf O O O O O O O O Hf O O O Hf Hf O Hf O O Hf Hf O Hf O O Hf O O O O O O Hf O O Hf Hf Hf O O Hf Hf Hf O Hf O O O O O O O O O O O Dy O Dy Sm O O O Sm Sm Dy O O O O O Sm Dy O", "tags": "01000010101100001000110010110110011101110110101010101000111111100011011021212121222121112212122222112212122111122221211112211211211122221111122111111111111111111111", "positions_angstrom": [[1.927, 1.31, 7.616], [7.984, 9.557, 12.127], [3.949, 4.829, 5.845], [0.362, 1.265, 5.495], [1.901, 1.433, 5.983], [4.692, 8.739, 5.361], [5.344, 0.234, 11.579], [2.369, 4.428, 5.975], [1.532, 2.217, 12.603], [0.579, 6.617, 7.419], [0.597, 8.839, 11.74], [6.824, 2.85, 14.627], [9.398, 4.539, 7.196], [5.057, 4.369, 8.046], [8.849, 8.543, 6.041], [2.846, 0.21, 5.469], [1.978, 7.858, 10.096], [0.757, 1.27, 8.732], [10.086, 7.746, 5.319], [2.122, 8.178, 5.84], [9.886, 0.9, 11.611], [10.029, 3.578, 11.768], [7.41, 8.107, 5.408], [7.438, 3.297, 8.421], [5.406, 2.625, 10.06], [5.612, 6.641, 6.654], [4.756, 8.528, 10.01], [3.18, 2.048, 14.625], [5.364, 5.053, 6.615], [0.598, 5.998, 11.626], [2.399, 3.14, 13.692], [6.166, 9.104, 7.479], [8.04, 3.655, 6.944], [1.044, 10.314, 9.454], [10.479, 4.828, 9.464], [8.703, 8.263, 9.202], [9.86, 1.13, 7.928], [0.341, 2.203, 11.522], [3.223, 4.34, 13.019], [5.983, 1.464, 14.682], [2.357, 2.89, 5.421], [8.806, 9.771, 9.695], [7.131, 6.262, 10.799], [6.804, 4.389, 6.134], [10.023, 4.954, 10.984], [1.598, 4.3, 7.43], [2.967, 10.038, 11.303], [5.981, 8.136, 6.171], [7.49, 1.235, 10.573], [1.528, 5.65, 5.22], [5.907, 1.099, 10.307], [9.491, 1.085, 6.341], [6.067, 3.802, 9.182], [8.904, 10.156, 5.889], [3.611, 9.394, 7.667], [0.962, 7.053, 5.902], [8.552, 5.551, 11.285], [9.909, 7.41, 9.849], [7.393, 7.436, 9.713], [0.852, 2.301, 9.958], [6.303, 5.077, 10.129], [8.534, 0.102, 11.088], [4.462, 9.374, 11.433], [8.875, 8.168, 7.615], [4.966, 9.235, 8.558], [0.256, 5.11, 7.934], [4.604, 8.428, 12.709], [0.617, 7.408, 10.882], [3.306, 9.262, 6.067], [1.706, 9.425, 10.577], [5.372, 0.273, 9.027], [8.444, 2.309, 6.121], [2.536, 6.232, 23.488], [1.302, 7.581, 18.862], [2.532, 0.983, 23.49], [3.996, 1.41, 17.092], [6.034, 8.672, 23.546], [9.433, 6.404, 17.996], [4.281, 1.022, 21.536], [0.21, 7.621, 16.117], [9.535, 4.861, 22.016], [4.284, 2.275, 23.12], [0.785, 7.524, 23.118], [7.791, 5.832, 19.33], [7.783, 7.525, 23.118], [9.5, 5.196, 15.287], [0.863, 5.762, 19.246], [9.548, 0.139, 19.747], [7.783, 1.025, 21.535], [0.784, 2.274, 23.119], [0.937, 0.966, 19.244], [2.535, 8.672, 23.55], [8.848, 7.462, 14.102], [0.786, 3.746, 21.73], [0.78, 1.023, 21.534], [2.534, 3.424, 23.548], [9.533, 6.229, 23.488], [7.781, 6.274, 21.533], [4.254, 4.303, 17.511], [0.99, 5.805, 15.423], [6.032, 6.231, 23.488], [9.534, 3.42, 23.541], [8.906, 10.196, 14.706], [2.536, 10.111, 22.021], [8.496, 6.859, 16.168], [6.034, 0.982, 23.49], [6.034, 4.861, 22.017], [5.599, 2.252, 19.454], [9.589, 4.996, 19.942], [7.506, 0.362, 15.81], [4.206, 0.716, 19.187], [7.784, 8.998, 21.73], [6.034, 10.111, 22.02], [9.535, 8.669, 23.541], [6.035, 3.423, 23.545], [7.479, 1.402, 19.501], [4.282, 6.272, 21.531], [7.315, 0.352, 17.799], [4.397, 9.661, 17.886], [0.997, 10.101, 17.813], [7.514, 7.783, 19.253], [4.284, 3.745, 21.731], [4.284, 7.523, 23.118], [8.002, 8.69, 16.808], [8.209, 3.022, 18.84], [7.784, 2.275, 23.119], [4.184, 0.427, 15.433], [5.345, 5.666, 16.44], [4.284, 8.996, 21.731], [2.58, 4.925, 19.877], [4.329, 3.894, 19.446], [6.297, 8.884, 18.139], [9.536, 10.11, 22.018], [0.788, 8.997, 21.732], [2.534, 4.86, 22.018], [7.784, 3.747, 21.729], [6.018, 4.952, 19.871], [7.268, 5.468, 17.3], [5.144, 7.284, 17.579], [6.008, 10.173, 19.848], [2.538, -0.16, 19.91], [9.534, 0.978, 23.491], [0.783, 6.272, 21.534], [3.431, 6.237, 15.598], [1.201, 5.0, 17.321], [6.546, 6.652, 12.235], [6.907, 8.528, 13.656], [2.724, 9.591, 15.326], [7.79, 5.319, 13.619], [2.777, 8.318, 17.242], [0.554, 2.321, 17.781], [6.053, 4.218, 15.039], [5.894, 9.648, 15.42], [9.857, 8.734, 18.374], [10.684, 8.91, 14.245], [3.561, 6.439, 13.46], [6.622, 6.712, 15.064], [7.972, 2.419, 15.775], [1.537, 6.934, 13.845], [2.869, 2.35, 19.162], [1.442, 3.837, 14.858], [9.378, 3.651, 17.15], [2.476, 3.012, 16.873], [7.562, 3.23, 13.265]]}, "notes_on_the_results": {"known_limit": "Where our DFT code holds a lanthanide's 4f shell in the core, it uses pslibrary's PAW files with an added f projector. That projector was set by agreement with VASP, so a repeat in VASP isn't wholly independent. "}, "run_times": ["melt and quench of 2 cells with the learned potential PET-MAD, 64 runs (164 atoms): 3,714 to 6,602 s each on 4 vCPUs (AMD EPYC).", "r²SCAN relaxation in our DFT code, 128 runs (164 atoms): 125 to 1,239 s each on 16 vCPUs (AMD EPYC, Intel Xeon).", "HSE06 single point in our DFT code, 4 runs (164 atoms): 522 to 854 s each on 16 vCPUs (AMD EPYC, Intel Xeon)."]}